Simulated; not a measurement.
{"formula": "Sn(BF4)2", "space_group": "C2/m", "property": "electric field gradients and quadrupole couplings", "method": {"name": "r²SCAN+rVV10", "program": "dft", "known_error": "In our tests on 74 crystals, 83 quadrupole couplings of various elements lay typically 10% from the measured ones, and within 25% four times in five, though small ones can be far off."}, "notes": ["The gradients are for atoms at rest. Vzz is the tensor's principal value of largest size. A coupling is the size of eQVzz/h, for the isotope's tabulated quadrupole moment Q (Stone, IAEA, INDC(NDS)-0833, 2021). A site's number counts its element's sites in the structure's order.", "Spin–orbit coupling is left out, which can move the gradients at and beside Sn. In our tests it moved some heavy elements' by next to nothing, and Bi's in Bi₂Se₃ by over half.", "The remaining notes are on the crystal's structure and ground state.", "The gap of a halide in r²SCAN+rVV10 is typically 25 to 35% too narrow, by our tests."], "values": {"sites": {"Sn": {"Vzz_1e21_V_per_m2": -5.57, "asymmetry": 0.38}, "B": {"Vzz_1e21_V_per_m2": 0.06, "asymmetry": 0.33, "Vzz_axis": "at 46° to its shortest bond (to F)", "isotope": "11B", "quadrupole_coupling_size_MHz": 0.059, "highest_NQR_line_MHz": 0.03}, "F1": {"Vzz_1e21_V_per_m2": 16.6, "asymmetry": 0.02}, "F2": {"Vzz_1e21_V_per_m2": 13.6, "asymmetry": 0.4}, "F3": {"Vzz_1e21_V_per_m2": 13.4, "asymmetry": 0.26}}}, "structure": {"cell": {"a": 9.381, "b": 4.92, "c": 6.024, "beta": 113.25}, "sites": [["Sn", "2a", 0, 0, 0], ["B", "4i", 0.2057, 0, 0.6922], ["F", "4i", 0.1634, 0, 0.4424], ["F", "4i", 0.3686, 0, 0.8103], ["F", "8j", 0.1459, 0.2293, 0.7634]], "relaxed_in": "r²SCAN+rVV10", "starting_structure": "a calculated one from the Alexandria database"}, "ground_state": {"method": "r²SCAN+rVV10", "program": "dft", "energy_above_hull_meV_per_atom": 0, "magnetic_order": "none"}, "notes_on_the_results": {"notes": ["By Löwdin's projections, B's p orbital along the axis of Vzz holds 0.52 electrons, and the two across it 0.52 each on average. These counts move charge from anions to cations, so they compare only between sites with like neighbours, and to about 0.03 electron. In our tests an imbalance of under 0.2 electron followed the gradient poorly."]}, "run_times": {"this_property": ["r²SCAN+rVV10 single point with electric field gradients (11 atoms, 360 k-points): 7 s on 16 vCPUs (AMD EPYC).", "r²SCAN+rVV10 single point (11 atoms, 360 k-points): 7 s on 16 vCPUs (AMD EPYC).", "Together these used 3.7 vCPU-minutes."]}}